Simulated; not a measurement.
{"formula": "Ni4Pd5", "space_group": "Immm", "property": "plasma frequency and Fermi velocity", "method": {"name": "r²SCAN", "program": "The DFT code and BoltzTraP2 26.3.1", "known_error": "In our tests on 28 metals, its plasma frequencies missed the measured ones by 13% in the median and were mostly too high, most of all in the magnets Fe and FeSn, at 1.7 and 2.6 times the measured."}, "notes": ["BoltzTraP2 interpolated the bands from 282 irreducible k-points. The sums over the Fermi surface are at 300 K, without spin–orbit coupling. The plasma frequency is Drude's, unscreened. All electrons are taken to have one mean free path λ, which isn't calculated. Correlations that make electrons heavier are left out.", "These are the figures of the magnetic order that is given, and can change much with that order.", "The remaining notes are on the crystal's structure and ground state.", "r²SCAN can give a metal moments that are too large, or that the real one lacks, and can choose the wrong order."], "values": {"plasma_frequency_eV": 5.54, "rms_fermi_velocity_1e5_m_per_s": 3.98, "resistivity_times_mean_free_path_1e-16_ohm_m2": 9.0, "lowest_plasma_frequency_eV": 4.96, "highest_plasma_frequency_eV": 6.17, "resistivity_times_mean_free_path_along_best_axis_1e-16_ohm_m2": 6.74, "resistivity_times_mean_free_path_along_worst_axis_1e-16_ohm_m2": 12.5, "spin_polarisation_of_current_percent": 53}, "structure": {"cell": {"a": 2.711, "b": 8.082, "c": 10.902}, "sites": [["Ni", "8l", 0, 0.3265, 0.3345], ["Pd", "2a", 0, 0, 0], ["Pd", "4g", 0, 0.331, 0], ["Pd", "4i", 0, 0, 0.3164]], "relaxed_in": "r²SCAN", "starting_structure": "a calculated one from the Alexandria database"}, "ground_state": {"method": "r²SCAN", "program": "dft", "energy_above_hull_meV_per_atom": 30, "magnetic_order": "ferromagnetic"}, "notes_on_the_results": {"notes": ["The plasma frequency is 6.17 eV along a, 5.42 along b and 4.96 along c, with a root mean square of 5.54.", "The resistivity times λ is 6.74 × 10⁻¹⁶ Ω m² along a, 9.51 along b and 12.5 along c, with a harmonic mean of 9.00.", "The mean plasma frequency is 4.84 eV for the majority spin and 2.69 eV for the minority spin, which add in squares. In these sums the two spins have 0.13 and 0.85 states per eV and atom, with root-mean-square velocities of 9.53 and 2.08 × 10⁵ m/s. With one relaxation time, the current's spin polarisation is 53%, in favour of the majority spin."]}, "run_times": {"this_property": ["r²SCAN single point with band energies, 3 runs (9 atoms, 864 k-points, spin-polarised): from 30 s (bands at 102 k-points) to 36 s (bands at 320 k-points) on 16 vCPUs (AMD EPYC), summing to 99 s.", "BoltzTraP2, band interpolation and Boltzmann transport, 2 runs (9 atoms, 24 bands): 48 s (102 irreducible k-points) and 51 s (282 irreducible k-points) on 4 vCPUs (Intel Xeon).", "Together these used 33 vCPU-minutes."]}}